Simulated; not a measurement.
{"formula": "Ba2CeTcO6", "space_group": "Fm-3m", "property": "electric field gradients and quadrupole couplings", "method": {"name": "r²SCAN", "program": "dft", "known_error": "In our tests on 74 crystals, none a known magnet or with a U, 83 quadrupole couplings lay typically 10% from the measured ones, but small ones can be far off, and in four salts with nearly degenerate d orbitals Fe's Mössbauer splittings were mostly 1.6 to 3 times too large."}, "notes": ["The gradients are for atoms at rest. Vzz is the tensor's principal value of largest size. A coupling is the size of eQVzz/h, for the isotope's tabulated quadrupole moment Q (Stone, IAEA, INDC(NDS)-0833, 2021).", "Spin–orbit coupling is left out, which can move the gradients at and beside Ce. In our tests it moved some heavy elements' by next to nothing, and Bi's in Bi₂Se₃ by over half.", "The gradients are those of the magnetic state, whose order, uneven filling of the orbitals or slight distortion can give a site a gradient or an asymmetry that the structure's symmetry forbids. Where it makes a site's atoms differ, the largest is given. An NQR line leaves out the hyperfine field of that order, which would split it.", "The remaining notes are on the crystal's structure and ground state.", "r²SCAN can choose the wrong magnetic order, or give one to a crystal that really has none."], "caution": "The crystal's structure or ground state is in some doubt; see the notes after the results.", "structure": {"cell": {"a": 8.473}, "sites": [["Ba", "8c", 0.25, 0.25, 0.25], ["Ce", "4a", 0, 0, 0], ["Tc", "4b", 0.5, 0.5, 0.5], ["O", "24e", 0.2628, 0, 0]], "relaxed_in": "r²SCAN", "starting_structure": "a calculated one from the Alexandria database"}, "values": {"sites": {"Ba": {"Vzz_1e21_V_per_m2": 0.039, "asymmetry": 0.0, "isotope": "137Ba", "quadrupole_coupling_size_MHz": 0.224, "highest_NQR_line_MHz": 0.112}, "Ce": {"Vzz_1e21_V_per_m2": null}, "Tc": {"Vzz_1e21_V_per_m2": 0.092, "asymmetry": 0.0, "isotope": "99Tc", "quadrupole_coupling_size_MHz": 0.288, "highest_NQR_line_MHz": 0.048}, "O": {"Vzz_1e21_V_per_m2": 2.85, "asymmetry": 0.07, "Vzz_axis": "along ⟨100⟩ (along its bonds to Ce and Tc)", "isotope": "17O", "quadrupole_coupling_size_MHz": 1.76, "highest_NQR_line_MHz": 0.529}}}, "ground_state": {"method": "r²SCAN", "program": "dft", "energy_above_hull_meV_per_atom": 0, "magnetic_order": "antiferromagnetic"}, "notes_on_the_results": {"notes": ["In 10²¹ V/m², Vzz comes out as −0.04 (asymmetry 0.00) at Ce. That isn't given as a value, since the f shell may be partly filled, and this calculation can't be relied on for which of its orbitals are filled.", "Among the atoms of O, Vzz lies along 3 different directions.", "By Löwdin's projections, O's p orbital along the axis of Vzz holds 1.56 electrons, and the two across it 1.68 each on average. These counts move charge from anions to cations, so they compare only between sites with like neighbours, and to about 0.03 electron. In our tests an imbalance of under 0.2 electron followed the gradient poorly.", "The remaining notes are on the crystal's structure and ground state.", "Without a U, the gap in r²SCAN of a compound with moments on an open d shell can be several times too narrow."]}, "run_times": {"this_property": ["r²SCAN single point with electric field gradients (20 atoms, 150 k-points, spin-polarised): 28 s on 16 vCPUs (AMD EPYC).", "r²SCAN single point (20 atoms, 150 k-points, spin-polarised): 33 s on 16 vCPUs (AMD EPYC).", "Together these used 16 vCPU-minutes."]}}